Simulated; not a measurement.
{"material": "amorphous SiO₂/largely crystalline HfO₂ with an oxide layer of 50% Eu and 50% Nb", "family": "dipole layers between amorphous silica and largely crystalline hafnia", "design": {"dopant": "Eu", "codopant": "Nb", "share": 50}, "added_cations_1e14_per_cm2": {"Eu": 3.63, "Nb": 3.63}, "method": "Learned potentials made this structure. NEP89 quenched the two films, and PET-MAD relaxed them, and then, with every mass set to 25 u, melted the middle of the stack at 5000 K, held it at 3200 K for 4.5 ps, cooled it to 1400 K in 9 ps and then to 100 K, and relaxed it. r²SCAN in VASP at 420 eV (PAW, Γ point, dipole correction) then relaxed it for up to 12 steps, towards 0.12 eV/Å. Atoms tagged 0 stayed where the potentials put them, and those tagged 2 moved as one body. A threshold shift is the vacuum step of a blank, which is the same stack with a layer of HfO₂, less this stack's. The learned potential is poor for open 4f shells, so it melted Y in place of Eu, and only the DFT relaxation tells the two apart. There Eu is trivalent, with its 4f electrons held in the core, so their levels are left out of the gap. Our DFT code has no PAW file of Eu, Gd or Yb with 4f in the core, so VASP calculated these cells. The undoped ones are our DFT code's.", "check_against_measurements": "This method missed its check: for six elements, differences between mean shifts were 0.32 V off, where 0.25 was allowed and predicting no change gives 0.44. That supports a large change's direction, and not its size. The other quantities are unchecked. No measured shift was compared for Eu. No measured shift was compared for Nb.", "limits": "There is no silicon channel, gate metal or fixed charge, and the layer was put at the interface by hand. The potentials have no explicit long-range electrostatics. PET-MAD's energies favour large dipoles more than r²SCAN's do, so it probably exaggerates differences between layers. The slab's free faces can set its gap. The melt's height is fixed by an assumed volume for each oxide, which the added thickness mostly repeats.", "note": "This is one small glass. Its step scatters from glass to glass by 0.6 to 1.2 V, depending on the layer, so only the mean of many is a prediction. A state's shares are of its weight inside VASP's PAW spheres, and another division would give other shares.", "zero_of_the_shifts": "The blank only adds HfO₂ to HfO₂, which should shift nothing, yet its vacuum step lies 0.26 ± 0.05 V from that of the stack with no layer, for an unknown cause. So the zero of these shifts is unsure by about that much, and those from the blank were mostly more negative than the measured ones. This layer's mean shift is negative from the blank and positive from the stack with no layer, so the calculation doesn't show which way it moves a threshold.", "threshold_shift_of_all_cells_V": {"mean": -0.213, "standard_error": 0.067, "cells": 127, "mean_from_the_stack_with_no_layer": 0.052}, "r2SCAN": {"vacuum_step_hafnia_less_silica_eV": -1.053, "slab_gap_eV": 3.161, "highest_filled_state_shares": {"O": 0.95, "Si": 0.0, "Hf": 0.05, "Nb": 0.0, "Eu": 0.0}, "lowest_empty_state_shares": {"O": 0.15, "Si": 0.01, "Hf": 0.03, "Nb": 0.81, "Eu": 0.01}, "threshold_shift_V": -0.329, "largest_force_left_eV_per_angstrom": 0.09, "dopants": {"Eu": {"effective_coordination_number": 4.54, "oxygen_bond_angstrom": 2.248, "share_of_its_oxygens_on_Si": 0.56, "share_of_its_oxygens_on_Hf": 0.28}, "Nb": {"effective_coordination_number": 4.5, "oxygen_bond_angstrom": 1.937, "share_of_its_oxygens_on_Si": 0.14, "share_of_its_oxygens_on_Hf": 0.76}}, "Si_O_Si_bridges": 41, "oxygens_on_one_Si": 13, "O_O_bonds": 0}, "structure_from_the_learned_potentials": {"cell_angstrom": [10.5, 10.5, 30.0], "elements": "O O O O O O O O Si O Si O O O Si O Si O O Si O Si O O Si Si Si O O O Si O O O Si O Si O O O Si O O O O O O O O Si Si Si Si O Si O O O O Si O O Si O Si O Si O O O Si Si Hf O O Hf Hf O O O O Hf O O O O O Hf O Hf O O O O Hf O O Hf O Hf O Hf O O O O O O Hf O O O O Hf Hf Hf O Hf O O Hf O O O Hf O Hf O O O Hf Hf O O Hf O Hf O O O Hf O Hf O O O Nb O Nb O O O Eu Eu O Eu O O O O Nb Nb Eu O O O O O", "tags": "001010101101101100101000000111100101010101101000101000101111001110101011212122221212212111121121211212122211222212112122112122122122112111121211111111111111111111111111", "positions_angstrom": [[5.346, 7.885, 5.708], [6.791, 5.822, 6.108], [10.057, 0.956, 9.349], [0.037, 2.566, 6.924], [5.853, 9.82, 16.356], [3.437, 4.273, 8.342], [5.766, 3.899, 11.912], [1.665, 0.792, 5.955], [3.194, 8.889, 11.35], [7.766, 1.143, 10.764], [1.586, 2.216, 6.718], [7.158, 4.986, 9.995], [9.744, 7.704, 10.939], [2.336, 8.826, 7.454], [8.538, 0.965, 9.359], [1.741, 3.524, 10.09], [7.77, 0.373, 6.556], [4.191, 5.452, 6.084], [1.46, 2.868, 18.141], [1.474, 7.513, 7.93], [5.404, 0.34, 11.308], [8.383, 5.905, 6.378], [7.542, 0.557, 8.152], [5.347, 9.317, 7.904], [9.937, 8.491, 6.168], [5.214, 8.133, 9.019], [2.143, 9.734, 6.093], [0.627, 3.377, 12.388], [4.164, 8.476, 12.566], [3.873, 8.471, 9.942], [8.541, 10.143, 14.132], [5.153, 6.782, 8.103], [8.458, 3.424, 8.243], [1.402, 10.339, 15.123], [2.932, 2.97, 9.158], [2.856, 0.049, 11.469], [5.375, 6.476, 6.506], [5.651, 7.292, 14.288], [8.534, 5.994, 8.003], [7.25, 3.864, 15.951], [9.028, 3.075, 6.745], [6.538, 1.837, 13.13], [9.784, 4.546, 10.099], [8.937, 9.77, 6.257], [1.037, 5.722, 11.524], [9.098, 7.178, 5.631], [3.725, 9.862, 5.652], [1.899, 6.135, 7.151], [3.454, 5.992, 13.442], [8.52, 4.809, 9.113], [4.635, 6.982, 13.061], [2.922, 4.879, 6.912], [5.168, 9.394, 6.275], [10.449, 7.977, 7.622], [6.813, 0.714, 11.993], [0.84, 8.941, 5.389], [6.534, 8.198, 9.952], [9.817, 0.063, 13.288], [7.406, 9.948, 12.85], [5.643, 3.555, 15.956], [6.382, 10.398, 5.842], [2.355, 1.893, 8.104], [0.755, 7.249, 10.902], [4.008, 2.157, 10.043], [5.318, 2.921, 13.086], [8.192, 1.866, 6.048], [4.023, 1.171, 11.305], [2.261, 3.598, 6.12], [1.488, 7.121, 9.467], [8.988, 4.465, 5.893], [0.599, 4.204, 10.991], [6.626, 5.216, 11.534], [3.92, 2.405, 24.186], [6.703, 7.605, 21.007], [2.631, 4.158, 24.556], [5.094, 0.433, 17.892], [1.255, 4.156, 23.086], [0.132, 9.407, 22.79], [7.912, 5.9, 22.596], [7.907, 9.402, 22.595], [4.775, 2.131, 19.021], [3.917, 9.405, 24.187], [9.829, 1.841, 19.975], [5.386, 5.906, 22.788], [5.071, 7.655, 24.607], [6.788, 5.824, 18.966], [2.659, 9.405, 22.604], [5.448, 3.947, 19.164], [9.994, 5.216, 16.369], [9.703, 7.213, 15.662], [6.435, 4.003, 20.938], [7.877, 7.654, 24.548], [9.379, 6.183, 18.758], [1.661, 6.41, 18.69], [1.254, 7.658, 23.088], [2.029, 4.785, 15.943], [2.626, 0.655, 24.558], [2.797, 9.378, 20.424], [0.129, 8.327, 17.0], [3.922, 5.905, 24.184], [5.758, 1.989, 16.405], [6.506, 4.156, 23.081], [4.088, 5.45, 19.332], [10.317, 7.658, 24.611], [5.073, 4.155, 24.609], [2.629, 7.658, 24.56], [3.259, 0.262, 17.14], [1.553, 4.197, 20.889], [9.165, 9.405, 24.179], [2.662, 5.909, 22.603], [0.135, 2.407, 22.79], [5.381, 9.407, 22.791], [9.22, 7.7, 20.757], [9.167, 2.406, 24.18], [8.065, 2.55, 20.447], [0.109, 7.865, 19.143], [5.068, 0.656, 24.611], [1.146, 2.382, 20.076], [7.875, 0.658, 24.544], [10.316, 0.656, 24.608], [8.262, 5.003, 17.519], [9.525, 9.666, 19.388], [7.878, 4.158, 24.557], [3.868, 7.588, 20.652], [6.498, 0.657, 23.079], [7.909, 2.414, 22.596], [5.455, 7.565, 19.375], [0.138, 5.908, 22.795], [10.32, 4.154, 24.61], [4.528, 9.603, 19.351], [1.252, 0.656, 23.086], [9.167, 5.904, 24.182], [9.066, 4.244, 20.691], [1.371, 7.75, 20.9], [6.501, 7.657, 23.078], [7.018, 8.802, 18.868], [2.509, 5.997, 20.462], [7.358, 0.802, 18.079], [1.715, 9.23, 18.747], [2.66, 2.403, 22.604], [8.183, 5.981, 20.519], [5.383, 2.407, 22.791], [6.332, 8.014, 15.975], [1.798, 0.653, 20.855], [7.341, 3.33, 18.538], [5.011, 3.651, 14.475], [0.68, 3.598, 16.582], [8.247, 0.802, 15.244], [7.779, 1.885, 16.743], [8.388, 8.677, 14.84], [7.216, 0.587, 20.872], [9.355, 2.919, 17.148], [1.047, 1.177, 13.43], [7.765, 7.842, 11.646], [5.515, 6.433, 11.757], [1.534, 5.172, 13.734], [2.813, 8.004, 16.135], [1.74, 8.28, 11.679], [3.94, 2.109, 12.658], [5.115, 7.298, 17.386], [8.021, 9.347, 20.355], [1.953, 9.487, 16.662], [3.263, 6.087, 17.162], [7.824, 6.647, 16.397], [0.778, 2.648, 15.037], [7.863, 5.784, 12.356], [0.244, 6.764, 14.148], [4.881, 4.421, 17.053]]}, "structure_after_r2SCAN": {"cell_angstrom": [10.5, 10.5, 30.0], "elements": "O O O O O O O O Si O Si O O O Si O Si O O Si O Si O O Si Si Si O O O Si O O O Si O Si O O O Si O O O O O O O O Si Si Si Si O Si O O O O Si O O Si O Si O Si O O O Si Si Hf O O Hf Hf O O O O Hf O O O O O Hf O Hf O O O O Hf O O Hf O Hf O Hf O O O O O O Hf O O O O Hf Hf Hf O Hf O O Hf O O O Hf O Hf O O O Hf Hf O O Hf O Hf O O O Hf O Hf O O O Nb O Nb O O O Eu Eu O Eu O O O O Nb Nb Eu O O O O O", "tags": "001010101101101100101000000111100101010101101000101000101111001110101011212122221212212111121121211212122211222212112122112122122122112111121211111111111111111111111111", "positions_angstrom": [[5.346, 7.885, 5.708], [6.791, 5.822, 6.108], [10.116, 0.7, 9.224], [0.037, 2.566, 6.924], [6.213, 9.779, 16.299], [3.437, 4.273, 8.342], [5.732, 3.898, 11.872], [1.665, 0.792, 5.955], [3.23, 8.874, 11.346], [7.904, 1.15, 10.748], [1.586, 2.216, 6.718], [7.162, 4.976, 9.984], [9.781, 7.659, 10.931], [2.336, 8.826, 7.454], [8.607, 0.846, 9.328], [1.735, 3.508, 10.079], [7.77, 0.373, 6.556], [4.191, 5.452, 6.084], [1.855, 2.786, 18.128], [1.474, 7.513, 7.93], [5.522, 0.369, 11.279], [8.383, 5.905, 6.378], [7.542, 0.557, 8.152], [5.347, 9.317, 7.904], [9.937, 8.491, 6.168], [5.214, 8.133, 9.019], [2.143, 9.734, 6.093], [0.614, 3.35, 12.36], [4.21, 8.468, 12.558], [3.88, 8.457, 9.931], [8.764, 10.113, 14.039], [5.153, 6.782, 8.103], [8.458, 3.424, 8.243], [1.597, 10.325, 15.128], [2.932, 2.97, 9.158], [2.954, 0.041, 11.457], [5.375, 6.476, 6.506], [5.833, 7.323, 14.19], [8.534, 5.994, 8.003], [7.559, 3.831, 15.841], [9.028, 3.075, 6.745], [6.659, 1.877, 13.08], [9.792, 4.554, 10.087], [8.937, 9.77, 6.257], [1.088, 5.703, 11.5], [9.098, 7.178, 5.631], [3.725, 9.862, 5.652], [1.899, 6.135, 7.151], [3.601, 5.951, 13.429], [8.52, 4.809, 9.113], [4.734, 6.985, 13.036], [2.922, 4.879, 6.912], [5.168, 9.394, 6.275], [10.449, 7.977, 7.622], [6.936, 0.736, 11.97], [0.84, 8.941, 5.389], [6.542, 8.22, 9.938], [10.039, -0.085, 13.149], [7.542, 9.99, 12.842], [5.961, 3.496, 15.907], [6.382, 10.398, 5.842], [2.355, 1.893, 8.104], [0.799, 7.234, 10.908], [4.018, 2.161, 10.041], [5.4, 2.911, 13.074], [8.192, 1.866, 6.048], [4.122, 1.164, 11.284], [2.261, 3.598, 6.12], [1.51, 7.121, 9.462], [8.988, 4.465, 5.893], [0.6, 4.198, 10.984], [6.641, 5.186, 11.521], [4.403, 2.315, 24.106], [7.15, 7.512, 20.927], [3.114, 4.068, 24.476], [5.46, 0.378, 17.84], [1.738, 4.067, 23.006], [0.616, 9.317, 22.71], [8.395, 5.81, 22.516], [8.39, 9.312, 22.515], [5.196, 2.061, 18.982], [4.4, 9.315, 24.107], [10.248, 1.757, 19.875], [5.869, 5.816, 22.708], [5.554, 7.565, 24.527], [7.172, 5.752, 18.889], [3.142, 9.315, 22.524], [5.856, 3.876, 19.124], [10.32, 5.21, 16.204], [9.98, 7.211, 15.598], [6.906, 3.942, 20.866], [8.36, 7.564, 24.468], [9.748, 6.073, 18.646], [2.017, 6.268, 18.673], [1.737, 7.568, 23.008], [2.37, 4.765, 15.913], [3.109, 0.565, 24.478], [3.218, 9.282, 20.357], [0.491, 8.203, 16.958], [4.406, 5.815, 24.104], [6.093, 1.93, 16.348], [6.989, 4.067, 23.001], [4.478, 5.328, 19.318], [10.8, 7.568, 24.531], [5.556, 4.066, 24.529], [3.112, 7.568, 24.479], [3.636, 0.209, 17.083], [1.997, 4.106, 20.841], [9.648, 9.315, 24.099], [3.145, 5.819, 22.523], [0.618, 2.318, 22.71], [5.864, 9.317, 22.711], [9.67, 7.56, 20.665], [9.65, 2.316, 24.1], [8.505, 2.478, 20.364], [0.527, 7.728, 19.08], [5.552, 0.566, 24.531], [1.558, 2.296, 20.055], [8.358, 0.568, 24.464], [10.798, 0.566, 24.528], [8.6, 4.977, 17.392], [9.995, 9.565, 19.308], [8.361, 4.069, 24.477], [4.285, 7.506, 20.528], [6.981, 0.567, 22.999], [8.392, 2.324, 22.516], [5.896, 7.514, 19.304], [0.621, 5.818, 22.715], [10.803, 4.065, 24.53], [4.941, 9.556, 19.302], [1.735, 0.567, 23.006], [9.65, 5.814, 24.102], [9.514, 4.156, 20.615], [1.81, 7.661, 20.845], [6.984, 7.567, 22.998], [7.428, 8.752, 18.792], [2.931, 5.904, 20.421], [7.735, 0.735, 18.027], [2.148, 9.074, 18.679], [3.144, 2.313, 22.524], [8.596, 5.864, 20.432], [5.866, 2.317, 22.71], [6.637, 7.99, 15.855], [2.215, 0.551, 20.783], [7.731, 3.282, 18.455], [5.189, 3.611, 14.492], [1.052, 3.552, 16.57], [8.571, 0.806, 15.122], [8.127, 1.854, 16.681], [8.608, 8.654, 14.765], [7.67, 0.526, 20.813], [9.71, 2.934, 17.07], [1.272, 1.112, 13.35], [7.785, 7.82, 11.67], [5.572, 6.439, 11.706], [1.633, 5.098, 13.737], [3.204, 7.981, 15.99], [1.775, 8.286, 11.672], [4.03, 2.071, 12.668], [5.52, 7.272, 17.333], [8.472, 9.265, 20.29], [2.3, 9.428, 16.608], [3.639, 6.052, 17.124], [8.117, 6.619, 16.305], [1.154, 2.647, 14.969], [7.879, 5.693, 12.378], [0.459, 6.852, 14.042], [5.269, 4.351, 17.058]]}, "run_times": ["melt and quench of 2 cells with the learned potential PET-MAD, 64 runs (168 atoms): 2,501 to 6,194 s each on 4 vCPUs (AMD EPYC, Intel Xeon).", "r²SCAN relaxation in VASP, 128 runs (168 atoms): 1,434 to 18,487 s each on 16 vCPUs (AMD EPYC, Intel Xeon).", "HSE06 single point in VASP, 4 runs (168 atoms): 1,682 to 2,807 s each on 16 vCPUs (AMD EPYC, Intel Xeon)."]}